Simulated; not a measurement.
{"formula": "La3Rh2IrSn3", "space_group": "P-62m", "property": "relaxed structure and formation energy", "method": {"name": "r²SCAN", "program": "dft", "known_error": "On alloys and other crystals with few anions or none in our tests, it missed measured formation enthalpies by 0.05 eV per atom and volumes by 1.5% on average. Its competing phases and elements may have used one too. Put on one zero, their energies agreed within 0.13 meV per atom in nine of ten, but about one magnetic run in fifty ended in another state."}, "notes": ["A learned potential took the relaxation's first steps, and DFT finished it. No distortion of lower symmetry was looked for, except any that an order of spins or orbitals brings, so the crystal may be unstable against one.", "The values with spin–orbit coupling rest on a further run, with no atom moved. All the others leave it out.", "The hull is built from a list of measured and predicted phases of these elements, in the same method. Most of those were relaxed by a learned potential and then loosely by DFT, which in a few left the potential's cell as it was.", "In our tests the cohesive energies of 22 transition metals missed by 0.4 eV per atom on average, and a compound carries its elements' errors in proportion.", "The states at the Fermi level are averaged over about 0.1 eV.", "The formation energy is relative to double hcp La, fcc Rh, fcc Ir and grey Sn.", "Our list of phases has no other structure of this formula, so none was compared.", "r²SCAN puts grey tin, the reference for Sn, about 0.1 eV per atom too far below white tin, the metal (against the real difference in Mehl et al., arXiv:2010.07168). So a metal's formation energy can be about 0.1 eV too high for each Sn atom, as our fit to measured intermetallics also finds, with a wide scatter. That changes its energy above the hull only where elemental Sn is a competing phase."], "structure": {"cell": {"a": 7.523, "c": 4.237}, "sites": [["La", "3f", 0.4153, 0, 0], ["Rh", "2d", "1/3", "2/3", 0.5], ["Ir", "1a", 0, 0, 0], ["Sn", "3g", 0.7546, 0, 0.5]], "relaxed_in": "r²SCAN", "before_relaxation": {"source": "a calculated one from the Open Quantum Materials Database", "space_group": "P-62m", "cell": {"a": 7.535, "c": 4.254}, "sites": [["La", "3f", 0.4151, 0, 0], ["Rh", "2d", "1/3", "2/3", 0.5], ["Ir", "1a", 0, 0, 0], ["Sn", "3g", 0.7535, 0, 0.5]]}}, "values": {"formation_energy_eV_per_atom": -0.917, "energy_above_hull_meV_per_atom": 2, "cohesive_energy_eV_per_atom": 5.31, "band_gap_eV": 0.0, "states_at_fermi_level_per_eV_per_atom": 0.79, "unenhanced_sommerfeld_coefficient_mJ_per_K2_per_mol_of_atoms": 1.87, "density_g_per_cm3": 9.36, "volume_Å3_per_atom": 23.07, "magnetic_order": "none", "formation_energy_with_spin_orbit_eV_per_atom": -0.914, "band_gap_with_spin_orbit_eV": 0.0, "states_at_fermi_level_with_spin_orbit_per_eV_per_atom": 0.77, "dimensions_of_bonding": 3, "is_polar": false, "nearest_neighbours_Å": {"Ir–Sn": 2.81, "Rh–Sn": 2.9, "La–Rh": 3.1}, "neighbours": {"La": "4 Rh at 3.10 Å, 1 Ir at 3.12 Å, 6 Sn (2 at 3.32 and 4 at 3.45 Å) and 4 La at 3.92 Å", "Rh": "3 Sn at 2.90 Å and 6 La at 3.10 Å", "Ir": "6 Sn at 2.81 Å and 3 La at 3.12 Å", "Sn": "2 Ir at 2.81 Å, 2 Rh at 2.90 Å, 2 Sn at 3.20 Å and 6 La (2 at 3.32 and 4 at 3.45 Å)"}, "lowest_mixture_of_other_formulas": [{"formula": "LaRhSn", "space_group": "P-62m", "share_of_atoms": 0.5, "formation_energy_eV_per_atom": -0.937, "structure_is_from": "the Materials Project"}, {"formula": "La3RhIr2Sn3", "space_group": "P-62m", "share_of_atoms": 0.5, "formation_energy_eV_per_atom": -0.901, "structure_is_from": "OQMD"}], "energy_above_that_mixture_meV_per_atom": 2}, "notes_on_the_results": {"notes": ["The relaxed crystal is itself among the listed phases, one from OQMD.", "No lower state came from starting with parallel spins."]}, "run_times": {"relaxation_and_ground_state": ["The learned potential PET-MAD, first guess at the structure, which DFT may not use (9 atoms): 11 s on 4 vCPUs (AMD EPYC).", "r²SCAN single point, 5 runs (9 atoms): from 14 s (225 k-points, light settings) to 30 s (588 k-points) on 4 vCPUs (AMD EPYC), summing to 1.9 min.", "r²SCAN relaxation (9 atoms, 225 k-points, 5 steps): 30 s on 4 vCPUs (AMD EPYC).", "r²SCAN single point with band energies (9 atoms, 243 k-points, bands at 120 k-points): 17 s on 16 vCPUs (AMD EPYC).", "r²SCAN single point with density of states (9 atoms, 112 k-points, 896-point k-mesh for the density of states): 24 s on 4 vCPUs (AMD EPYC).", "r²SCAN+SOC single point with density of states (9 atoms, 112 k-points, 896-point k-mesh for the density of states): 36 s on 16 vCPUs (AMD EPYC).", "Together these used 26 vCPU-minutes."]}}